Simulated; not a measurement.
{"formula": "SrRu3O9", "space_group": "P2_1/m", "property": "surface energy and work function", "of": {"face": "(0 0 1)", "terminations": ["half a plane of O, with Ru2O2 at 0.98 Å beneath it as cut", "half a plane of O, with 2 O at 0.66 Å and Ru2O at 1.41 Å beneath it as cut"]}, "method": {"name": "r²SCAN on a slab", "program": "dft", "known_error": "In our r²SCAN tests on four faces of Fe and Ni, work functions were 0.25 to 1.0 eV too low, and Fe's mean surface energy matched measurement; other magnets' are untested."}, "notes": ["The slab was started in the crystal's magnetic order, and no other was tried at the face.", "The surface stress is rough: in our test on one face of a metal, it went from 0.8 to 1.9 N/m with the mesh and the thickness.", "The moments are sizes, for each element's outermost atoms, however deep those lie. Each is within a sphere whose radius is about 0.4 of its atom's shortest bond, so a change in that bond at the face changes the value by that alone.", "The cut leaves half of one plane on each side, and a face that ends in a whole plane can have very different values.", "The cut breaks 9.9 Ru–O (1.85 to 1.96 Å) bonds per nm², for the two new faces together.", "The slab's two sides differ, so its energy and stress are their means, and any pair of numbers is in the order of the terminations.", "The slab is bare and stoichiometric. A learned potential (PET-OMat) chose its cut and starting positions, from which r²SCAN relaxed it, with its middle held. A reconstruction may have been missed, and no other thickness was tried.", "The remaining notes are on the crystal's structure and ground state.", "A non-collinear magnetic order, of which none was calculated, may be lower.", "Without a U, r²SCAN can turn an insulating oxide or halide with moments into a metal.", "r²SCAN can give a metal moments that are too large, or that the real one lacks, and can choose the wrong order."], "caution": "Some of these results are doubtful; see the notes after them.", "structure": {"cell": {"a": 5.444, "b": 7.406, "c": 7.882, "beta": 94}, "sites": [["Sr", "2e", 0.0367, 0.25, 0.4384], ["Ru", "2a", 0, 0, 0], ["Ru", "4f", 0.4672, 0.0019, 0.6951], ["O", "2e", 0.0685, 0.25, 0.99], ["O", "2e", 0.3815, 0.25, 0.6828], ["O", "2e", 0.4478, 0.25, 0.301], ["O", "4f", 0.1646, 0.5472, 0.7913], ["O", "4f", 0.2829, 0.5361, 0.4736], ["O", "4f", 0.3012, 0.5372, 0.1244]], "relaxed_in": "r²SCAN", "starting_structure": "a calculated one from the Alexandria database", "slab": {"atoms": 52, "thickness_A": 15.7, "surface_cell": {"a": 5.44, "b": 7.41, "gamma": 90.0}}}, "values": {"mean_surface_energy_J_per_m2": 0.84, "work_function_eV": [6.25, 6.56], "mean_tensile_surface_stress_averaged_over_directions_N_per_m": -1.1, "outer_atoms_move_out_from_slab_middle_A": [{"O": 0.4}, {"O": -0.21}], "moment_within_spheres_of_topmost_atoms_μB": [{"Ru": 0.2}, {"Ru": {"least": 0.14, "greatest": 0.9}}], "their_moment_within_spheres_in_the_crystal_μB": [{"Ru": 0.77}, {"Ru": 1.02}]}, "ground_state": {"method": "r²SCAN", "program": "dft", "energy_above_hull_meV_per_atom": 53, "magnetic_order": "antiferromagnetic"}, "notes_on_the_results": {"notes": ["Relaxing moves O atoms by up to 2.0 Å, so the values are of a face that has rearranged, and may no longer end as it was cut.", "The remaining notes are on the crystal's structure and ground state.", "The ground state leaves out spin–orbit coupling, which is strong on Ru, and can change or remove the moments, and with them the order and any gap."]}, "run_times": {"this_property": ["The learned potential PET-OMat, first guess at the structure, which DFT may not use (52 atoms): 12 s on 4 vCPUs (Intel Xeon).", "The learned potential PET-OMat, screening and relaxations of candidate slabs, 5 runs: from 14 s (at most 96 atoms) to 22 min (at most 162 atoms, 11 faces) on 16 vCPUs (AMD EPYC), summing to 29 min.", "r²SCAN relaxation in a fixed cell, 5 runs (spin-polarised, cell with vacuum): from 5.2 min (52 atoms, 35 k-points, 9 steps) to 18 min (104 atoms, 21 k-points, 8 steps) on 16 vCPUs, summing to 55 min.", "r²SCAN single point, 6 runs (spin-polarised): from 2.9 min (52 atoms, 400 k-points) to 14 min (104 atoms, 40 k-points, cell with vacuum) on 16 vCPUs (AMD EPYC), summing to 56 min.", "r²SCAN single point, 2 runs (52 atoms, spin-polarised): 8 s (360 k-points) and 9 s (400 k-points) on one H100 GPU.", "Together these used 37 vCPU-hours and 17 s of an H100.", "These runs were for 5 cuts of its faces together."]}}